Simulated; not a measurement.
{"film": "amorphous In–Ga–Zn oxide (In:Ga:Zn = 2:1:1)", "defect": "an oxygen vacancy", "method": "Plane-wave PAW DFT in VASP 6.6.1, with the potentials In_d, Ga_d_GW, Zn, O and H, at 450 eV, in a periodic amorphous cell of about 72 metal atoms, made self-consistent at the one k-point (¼, ¼, ¼). Each run begins with a rough one in PBEsol, which in a charged cell gives a BRMIX warning, as it starts from neutral atoms. Every run is a single point at a structure that r²SCAN relaxed in our DFT code, in a cell that a learned potential had quenched. A defect's structure is a minimum from a search about one site. It needn't be the lowest there, nor its charge the stable one. The cell has one defect for about 100 O, and a uniform background cancels any charge. Its O are matched to the perfect film's by the least movement, which also names any vacant site, and a distance from the defect is from the nearest of that site and its H. r²SCAN and LAK are meta-GGAs, and HSE06 is a screened hybrid. A hyperfine coupling, as ESR or ENDOR sees it, is between the cell's one unpaired electron and a nucleus, with the atoms at rest, scalar relativity and no spin–orbit coupling. It has an isotropic (Fermi contact) part and a dipolar one, and its principal values include both. The core's polarisation is included for O, and left out for the metals. The nuclear g-factors are 5.586 for ¹H, −0.758 for ¹⁷O, 1.231 for ¹¹⁵In, 1.344 for ⁶⁹Ga and 0.350 for ⁶⁷Zn, from PySCF's table. An atom's spin is that within its own sphere, so the atoms' spins add up to less than one, and H's small sphere holds only about 37% of a neutral H atom's. The spread is the share of the atoms over which the spin lies, by the participation ratio of their spins' sizes. The pattern's standard deviation is that in field of all the ESR lines together, resolved splittings included, from the couplings of all the cell's In, Ga and H, taken as those isotopes, over all directions, at a g of 2 and in a much greater field. It isn't one line's width, and where one nucleus gives most of it, ESR may see separate lines. In, Ga and Zn count as bonded to O within 2.65, 2.35 and 2.5 Å, and to H within 2.45, 2.2 and 2.25, and H to O within 1.3.", "film's_making": "The film is modelled by 8 cubic, periodic and stoichiometric cells of 171 atoms, with no surface and no hydrogen of their own. A learned potential cooled each from a melt, at 10 K/ps from 1,900 to 700 K, at no pressure. r²SCAN relaxed the cells to zero pressure, though a cube keeps a shear stress of about 1 GPa, and aged them: it put a vacancy (neutral, and +2) or a proton at each O, or a hydride beside each metal atom, relaxed, undid that and relaxed again, and kept any form that was over 0.04 eV lower with no O–O or metal–metal bond. A wider search can still find lower ones. A sputtered or ALD film isn't made so, and its structure may differ.", "known_errors": "Such a form is almost never the stable one, and many sites have none. Of about 2,100, 99% lay over the mean of the two neighbouring charges in HSE06, and a neutral H atom by 1.7 to 3.2 eV. In eight small radicals in r²SCAN, each element's largest principal values were on average within 3% of those of PySCF with all electrons. In another, whose spin lies in a p orbital of O, r²SCAN's isotropic part there was 50% too large, and HSE06's 4%. At a Zn with spin in its d shell, the core's term that is left out can exceed the isotropic coupling. In six defects' cells in r²SCAN, four k-points moved the largest isotropic coupling by at most 3%, though in three the gap closed, so a larger cell, which wasn't tried, might not hold the electron so. LAK's and HSE06's values are at r²SCAN's structure, and would differ at their own. No second code has repeated a film.", "lab_check": "Against the largest principal values at ten nuclei, of interstitial Zn in ZnSe, H in CaF₂, muonium in MgO and the radicals ZnH, GaO and InO, HSE06's median miss was 5%, with eight within 30%, which passes our bars of 15% and three quarters. r²SCAN's was 5%, and LAK's 6%. But the only Ga and In among them, in GaO and InO, were 46 and 68% too small in HSE06, 30 and 44% in r²SCAN, and 10 and 12% in LAK. We found no measured coupling of a vacancy, or in a film.", "series": "Hyperfine couplings: oxygen vacancies in amorphous In–Ga–Zn oxide (In:Ga:Zn = 2:1:1)", "cell": {"name": "cell 1, site 144", "atoms_with_no_defect": "In36 Ga18 Zn18 O99", "side_Å": 13.07, "film's_density_g/cm³": 6.1}, "charge": "+1", "metals_about_the_vacant_site_in_the_perfect_film": "In3Zn", "electrons": "one more than O²⁻, OH⁻, H⁻ and H₂ need", "spin's_spread": {"r²SCAN": 0.061, "LAK": 0.057, "HSE06": 0.05}, "atom_with_the_most_spin_in_its_sphere": {"r²SCAN": "In 17", "LAK": "In 17", "HSE06": "In 17"}, "nuclei,_which_are_any_H_and_the_atoms_with_the_most_spin_or_contact_density": [{"nucleus": "¹¹⁵In of atom 17", "neighbours": "O at 2.02, 2.07, 2.10 and 2.56 Å; nearest metal Zn at 2.97 Å", "from_the_defect_Å": 1.99, "in_the_perfect_film": "O at 2.00, 2.07, 2.09, 2.13 and 2.56 Å; nearest metal In at 3.13 Å", "moved_from_there_Å": 0.2, "spin_in_s,_p_and_d": {"r²SCAN": "0.069 0.076 0.007", "LAK": "0.073 0.085 0.004", "HSE06": "0.083 0.079 0.008"}, "isotropic_coupling_MHz": {"r²SCAN": 2071, "LAK": 2077, "HSE06": 2265}, "principal_values_MHz": {"r²SCAN": [1992, 1992, 2229], "LAK": [1992, 1993, 2247], "HSE06": [2178, 2179, 2438]}}, {"nucleus": "¹⁷O of atom 101", "neighbours_(and_how_many_O_each_metal_has)": "Ga at 1.97 Å (5 O), Zn at 1.97 Å (4 O), In at 2.07 Å (4 O), In at 2.56 Å (4 O)", "from_the_defect_Å": 2.75, "in_the_perfect_film": "Ga at 1.92 Å (5 O), Zn at 1.95 Å (4 O), In at 2.10 Å (5 O), In at 2.56 Å (5 O)", "moved_from_there_Å": 0.11, "spin_in_s,_p_and_d": {"r²SCAN": "0.005 0.067 0.000", "LAK": "0.005 0.070 0.000", "HSE06": "0.006 0.067 0.000"}, "isotropic_coupling_MHz": {"r²SCAN": -45.5, "LAK": -47.8, "HSE06": -46.5}, "principal_values_MHz": {"r²SCAN": [-31.9, -32.4, -72.2], "LAK": [-35.0, -35.0, -73.5], "HSE06": [-32.3, -33.2, -74.2]}}, {"nucleus": "⁶⁷Zn of atom 55", "neighbours": "O at 1.89, 1.90 and 1.97 Å; nearest metal In at 2.97 Å", "from_the_defect_Å": 1.92, "in_the_perfect_film": "O at 1.92, 1.92, 1.97 and 2.00 Å; nearest metal Zn at 3.00 Å", "moved_from_there_Å": 0.1, "spin_in_s,_p_and_d": {"r²SCAN": "0.010 0.026 0.017", "LAK": "0.009 0.026 0.017", "HSE06": "0.012 0.027 0.013"}, "isotropic_coupling_MHz": {"r²SCAN": 44.9, "LAK": 37.4, "HSE06": 48.9}, "principal_values_MHz": {"r²SCAN": [37.1, 39.2, 58.4], "LAK": [28.9, 31.1, 52.1], "HSE06": [41.4, 43.0, 62.2]}}, {"nucleus": "¹⁷O of atom 137", "neighbours_(and_how_many_O_each_metal_has)": "Ga at 1.83 Å (4 O), Zn at 1.92 Å (3 O), Zn at 1.97 Å (3 O)", "from_the_defect_Å": 3.11, "in_the_perfect_film": "Ga at 1.82 Å (4 O), Zn at 1.92 Å (3 O), Zn at 2.00 Å (4 O)", "moved_from_there_Å": 0.19, "spin_in_s,_p_and_d": {"r²SCAN": "0.004 0.048 0.000", "LAK": "0.005 0.048 0.000", "HSE06": "0.005 0.045 0.000"}, "isotropic_coupling_MHz": {"r²SCAN": -37.9, "LAK": -40.4, "HSE06": -38.8}, "principal_values_MHz": {"r²SCAN": [-28.3, -28.6, -56.6], "LAK": [-31.4, -31.5, -58.2], "HSE06": [-29.6, -29.8, -56.9]}}, {"nucleus": "¹¹⁵In of atom 20", "neighbours": "O at 2.07, 2.07, 2.07 and 2.12 Å; nearest metal Ga at 3.06 Å", "from_the_defect_Å": 2.43, "in_the_perfect_film": "O at 2.08, 2.09, 2.10, 2.15 and 2.19 Å; nearest metal Ga at 3.07 Å", "moved_from_there_Å": 0.27, "spin_in_s,_p_and_d": {"r²SCAN": "0.004 0.007 0.008", "LAK": "0.001 0.006 0.009", "HSE06": "0.004 0.008 0.008"}, "isotropic_coupling_MHz": {"r²SCAN": 105, "LAK": 45, "HSE06": 110}, "principal_values_MHz": {"r²SCAN": [88, 91, 134], "LAK": [28, 31, 77], "HSE06": [92, 94, 142]}}, {"nucleus": "¹¹⁵In of atom 29", "neighbours": "O at 2.05, 2.07, 2.10, 2.10 and 2.34 Å; nearest metal Ga at 3.12 Å", "from_the_defect_Å": 5.44, "in_the_perfect_film": "O at 2.06, 2.07, 2.10, 2.10 and 2.31 Å; nearest metal Ga at 3.11 Å", "moved_from_there_Å": 0.03, "spin_in_s,_p_and_d": {"r²SCAN": "0.002 0.001 0.000", "LAK": "0.002 0.001 0.000", "HSE06": "0.002 0.001 0.000"}, "isotropic_coupling_MHz": {"r²SCAN": 48.2, "LAK": 41.7, "HSE06": 47.2}, "principal_values_MHz": {"r²SCAN": [46.5, 46.7, 51.4], "LAK": [39.9, 40.2, 45.0], "HSE06": [45.4, 45.6, 50.6]}}], "ESR_pattern's_standard_deviation_mT": {"whole": {"r²SCAN": 213.2, "LAK": 213.7, "HSE06": 233.2}, "without_the_nucleus_that_adds_most": {"r²SCAN": 13.6, "LAK": 8.4, "HSE06": 13.5}}, "run_times": ["r²SCAN single point with spin, and hyperfine couplings, in VASP (170 atoms): 1,991 s on 16 vCPUs (Intel Xeon).", "LAK single point with spin, and hyperfine couplings, in VASP (170 atoms): 1,579 s on 16 vCPUs (Intel Xeon).", "HSE06 single point with spin, and hyperfine couplings, in VASP (170 atoms): 4,432 s on 32 vCPUs (AMD EPYC)."]}